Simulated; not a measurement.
{"fragment": "SiH2F", "formula": "SiH2F", "face": "ZrSi₂(021)", "about": "Part of a network of reactions for the thermal atomic layer deposition of ZrSi2 on itself. The slab was cut from the crystal at rev-vdW-DF2's lattice (a = 3.698, b = 14.789, c = 3.674 Å), and is 8.9 Å thick, with its lowest 56% of atoms held and Si outermost. In rev-vdW-DF2 it had the lowest surface energy, by only 2.8%, of 36 endings of 9 low-index faces that aren't polar, each in its smallest cell, at chemical potentials midway between those of the film's equilibria with its two neighbouring solids. In rev-vdW-DF2's tests of this slab with Cl, CO and an adatom, a finer k-mesh than the energies' moved an energy of adsorption by up to 0.02 eV (1.3%), a wider cell (where the site was the same) by 0.03 eV (2.3%), and more held layers by 0.10 eV (7.1%), where the percentages are of those energies' mean size. By rev-vdW-DF2's static energies this ending would take up more Si even at the film's Si-poor limit, so a lone fragment here binds to a face that would probably be partly covered.", "method": "Plane-wave PAW DFT. rev-vdW-DF2 made the structures and vibrations, from starts that learned potentials proposed, and r²SCAN+rVV10, optB88-vdW and RPBE are single points on those structures. optB88-vdW is close kin to rev-vdW-DF2, so their agreement shows little, and RPBE has no dispersion, so it binds large fragments too weakly. A star marks what is adsorbed. Each fragment is alone in its cell on a clean face, where a film that grows is crowded and rough. Energies are electronic, with no zero-point energy unless they say so. The slab is Zr18Si36, with its lowest 30 atoms held, in a cell of 0.92 nm² by 25 Å, with a dipole correction. Its k-mesh is 2×2 shifted for structures and 3×3 for energies, which are extrapolated from a Gaussian smearing of 0.2 eV. Each energy had a search for lower electronic states. rev-vdW-DF2's also tested for a magnet, and the other methods have spin only where it found one. Free molecules and solids were relaxed in rev-vdW-DF2 too, in cells and meshes of their own, and each method has one cutoff for them and the slab. Atoms count as bonded within 1.22 times the sum of their covalent radii plus 0.1 Å, and hollows of different stacking aren't told apart. Wavenumbers are with the slab held still, so by the reduced mass the stretch of a bond to one of its atoms is too low, by up to about half where that atom is much the lighter.", "search": "The learned potential PET-MAD relaxed 40 starts, which were made by docking it at random sites. It then tried 16 changes to the lowest. Another learned potential relaxed 96 more starts. DFT relaxed 5 of the proposed structures.", "known_errors": ["Against 9 binding energies of H, O and small molecules on Ru, Rh and Ir, derived from measurements, the mean absolute error was 0.33 eV (29% of the mean size) in rev-vdW-DF2, 0.49 (43%) in r²SCAN+rVV10, 0.33 (29%) in optB88-vdW and 0.29 (25%) in RPBE. In rev-vdW-DF2, all of them were too strong. RPBE's error is mostly that of NH₃ and two alkanes, which it binds too weakly or not at all. In rev-vdW-DF2, 7 differences between them of over 0.2 eV (0.61 on average) were 25% off, and 100% had the right sign. So rev-vdW-DF2 missed our pass mark (0.2 eV and 25%, with differences under 50% off and 85% right in sign). Trends between faces are barely tested. No measured case had a halogen, a precursor or a large ligand, or was on Mo or a compound.", "A random 75 early fragments were searched again, about three times as hard and from another seed. In rev-vdW-DF2 that found a state over 0.1 eV lower (3% of a mean formation energy) in 6 of them, by at most 0.8 eV. The larger ones among them had had about 50 to 65 starts on PET-MAD, where later ones have 112."], "first_starts_that_became_something_else_on_PET-MAD": {"SiH2* + F*": 3, "SiHF* + H*": 1}, "formation_energy_eV": {"reaction": "HF(g) + SiH4(g) → SiH2F* + 1.5 H2(g)", "rev-vdW-DF2": -2.18, "r²SCAN+rVV10": -2.33, "optB88-vdW": -2.2, "RPBE": -1.56, "range": "0.77 eV, 37% of their mean size (0.15 eV without RPBE)", "signs": "agree"}, "in_rev-vdW-DF2": {"bonded": "Si to 1 Si and 1 Zr; H to 1 Zr", "bonds_to_the_slab_Å": {"Si2–Si(s)": [2.31], "Si2–Zr(s)": [2.98], "H4–Zr(s)": [2.14]}, "own_bonds_Å": {"F1–Si2": 1.61, "Si2–H3": 1.49, "Si2–H4": 1.56}, "bader_charge_e": -0.26, "bader_charges_e": {"F1": -0.86, "Si2": 1.9, "H3": -0.63, "H4": -0.68}, "work_function_eV": {"clean": 4.95, "with_it": 4.93}, "d_band_centre_of_the_bonded_atoms_when_clean_eV": 1.31, "largest_move_of_a_slab_atom_Å": 0.2, "wavenumbers_cm-1": "49 90 158 188 308 486 699 777 834 1120 1760 2171", "poses_and_their_eV_above_it_on_the_structures_mesh": [["Si to 1 Si and 1 Zr; H to 1 Zr", 0.0], ["F to 1 Zr; Si to 1 Si and 1 Zr", 0.11], ["Si to 1 Si and 1 Zr; H to 1 Zr", 0.2], ["Si to 1 Si and 2 Zr; H to 1 Zr (×2)", 0.48]], "structure_Å": "F1 0.00 0.00 2.36; Si2 0.60 1.18 1.44; H3 1.41 2.08 2.30; H4 -0.65 2.03 1.07; Zr(s) -0.78 2.03 -1.06; Si(s) 1.57 0.45 -0.54"}, "run_times": ["a search for a fragment's poses with the learned potential PET-MAD (58 atoms): 109 s on 16 vCPUs (AMD EPYC).", "relaxations with a learned potential, and not DFT (58 atoms): 15 s on one shared H100.", "rev-vdW-DF2 relaxation of a slab, 6 runs (54 to 58 atoms): 18 to 108 s each on 16 vCPUs (AMD EPYC, Intel Xeon).", "rev-vdW-DF2 single point on a slab, with a search for lower electronic states, 3 runs (54 to 58 atoms): 11 to 138 s each on 16 vCPUs (AMD EPYC).", "r²SCAN+rVV10 single point on a slab, with a search for lower electronic states, 2 runs (54 to 58 atoms): 105 to 187 s each on 16 vCPUs (Intel Xeon).", "optB88-vdW single point on a slab, with a search for lower electronic states, 2 runs (54 to 58 atoms): 21 to 50 s each on 16 vCPUs (AMD EPYC, Intel Xeon).", "RPBE single point on a slab, with a search for lower electronic states, 2 runs (54 to 58 atoms): 16 to 33 s each on 16 vCPUs (AMD EPYC, Intel Xeon).", "rev-vdW-DF2 force constants of an adsorbate by finite differences in the DFT code (58 atoms): 297 s on 16 vCPUs (Intel Xeon)."]}